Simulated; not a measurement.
{"formula": "NbPt3Zn2", "space_group": "P4/mmm", "property": "orbital make-up of the electronic states", "method": {"name": "r²SCAN, with Löwdin's projections of the states", "program": "our DFT code", "known_error": "In our tests on 61 crystals, our DFT code and VASP agreed within 0.05 eV on a centre and 1 point on a share nine times in ten, but another choice of orbitals often changes a share by 10 to 60% of itself, and typically moves a centre by 0.1 eV, or by 0.3 for an early metal's d and 0.7 for a metal's p."}, "notes": ["Our DFT code projects the states on free atoms' orbitals, made orthogonal by Löwdin's method, and our own script averages over energy, so counts and shares are approximate.", "A shell's centre is the mean energy of the middle 80% of its filled states, over all its element's atoms, and its marks are the means around their 10% and 90% points. Its count includes its share of the bonds, so a formally empty shell has one too.", "In our tests against measurement (in arXiv:1505.05245 and arXiv:2007.11150), r²SCAN put the d states of Zn and Cd 1.6 to 3.2 eV too high.", "Energies are from the Fermi level, and states are counted down to −12 eV, or −17 for Nb 4d and Zn 3d. A shell may have gaps between its marks, so its centre is a mean and needn't be a level. Weight in a distant band can pull a mark far out, and the centre too.", "Densities of states are of both spins, and are converged to about 5%, except beside narrow peaks and in dips. Those at the Fermi level are averaged over about 0.1 eV, so beside a steep edge they take in its tail.", "The rest of the states lies in shells that aren't named, such as most elements' outer s, or in no orbital, as between the atoms. Most metals' empty p shells aren't projected on, so their neighbours' counts and shares take in part of that weight.", "These states are calculated without spin–orbit coupling, which would split Pt 5d."], "structure": {"cell": {"a": 2.85, "c": 10.956}, "sites": [["Nb", "1a", 0, 0, 0], ["Pt", "1d", 0.5, 0.5, 0.5], ["Pt", "2h", 0.5, 0.5, 0.1798], ["Zn", "2g", 0, 0, 0.3427]], "relaxed_in": "r²SCAN", "starting_structure": "a calculated one from the Alexandria database"}, "values": {"filled_shells": {"Nb 4d": {"electrons_per_atom": 4.2, "centre_eV": -2.78, "lower_mark_eV": -5.6, "upper_mark_eV": -0.5}, "Pt 5d": {"electrons_per_atom": 9.1, "centre_eV": -3.83, "lower_mark_eV": -6.2, "upper_mark_eV": -1.9}, "Zn 3d": {"electrons_per_atom": 10.0, "centre_eV": -7.58, "lower_mark_eV": -8.0, "upper_mark_eV": -6.4}}, "states_at_the_fermi_level_per_eV_per_atom": 0.35, "mean_states_per_eV_per_atom_in_ranges_from_the_fermi_level": {"−1.5 to 0 eV": 0.44, "−0.3 to 0 eV": 0.34, "0 to 0.3 eV": 0.35, "0 to 1.5 eV": 0.44}, "shares_at_the_fermi_level_percent": {"Nb 4d": 42, "Pt 5d": 31, "Zn 3d": 1, "the rest": 26}, "states_at_the_fermi_level_per_eV_per_atom_of_its_element": {"Nb 4d": 0.88, "Pt 5d": 0.21, "Zn 3d": 0.007}}, "ground_state": {"method": "r²SCAN", "program": "our DFT code", "energy_above_hull_meV_per_atom": 11, "magnetic_order": "none"}, "notes_on_the_results": {"notes": ["Within 1.5 eV of the Fermi level the density of states, per eV and atom and averaged over about 0.1 eV, is highest (0.53) at the lower end of that range. Within 1.5 eV of the Fermi level it is lowest (0.33) at −0.15 eV."]}, "run_times": {"this_property": ["Our DFT code, r²SCAN single point with density of states (6 atoms, 576 k-points, 3,174-point k-mesh for the density of states): 33 s on 4 vCPUs (AMD EPYC)."]}}